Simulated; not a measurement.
{"formula": "Ca2Ir4GaSi3", "space_group": "P-4m2", "property": "electric field gradients and quadrupole couplings", "method": {"name": "r²SCAN", "program": "dft", "known_error": "These runs use's own PAW data, which differ from the ground state's."}, "notes": ["The gradients are for atoms at rest. Vzz is the tensor's principal value of largest size. A coupling is the size of eQVzz/h, for the isotope's tabulated quadrupole moment Q (Stone, IAEA, INDC(NDS)-0833, 2021). A site's number counts its element's sites in the structure's order.", "Spin–orbit coupling is left out, which can move the gradients at and beside Ir. In our tests it moved some heavy elements' by next to nothing, and Bi's in Bi₂Se₃ by over half."], "caution": "Some of these results are doubtful; see the notes after them.", "structure": {"cell": {"a": 4.126, "c": 9.973}, "sites": [["Ca", "2g", 0, 0.5, 0.249], ["Ir", "1a", 0, 0, 0], ["Ir", "1b", 0.5, 0.5, 0], ["Ir", "2g", 0, 0.5, 0.6354], ["Ga", "1c", 0.5, 0.5, 0.5], ["Si", "1d", 0, 0, 0.5], ["Si", "2g", 0, 0.5, 0.8754]], "relaxed_in": "r²SCAN", "starting_structure": "a calculated one from the Alexandria database"}, "values": {"sites": {"Ca": {"Vzz_1e21_V_per_m2": 1.31, "asymmetry": 0.08, "isotope": "43Ca", "quadrupole_coupling_size_MHz": 1.29, "highest_NQR_line_MHz": 0.277}, "Ir1": {"Vzz_1e21_V_per_m2": 19.4, "asymmetry": 0.0, "Vzz_axis": "along c", "isotope": "191Ir", "quadrupole_coupling_size_MHz": 382, "highest_NQR_line_MHz": 191}, "Ir2": {"Vzz_1e21_V_per_m2": 20.1, "asymmetry": 0.0, "Vzz_axis": "along c", "isotope": "191Ir", "quadrupole_coupling_size_MHz": 398, "highest_NQR_line_MHz": 199}, "Ir3": {"Vzz_1e21_V_per_m2": -15.3, "asymmetry": 0.66, "Vzz_axis": "along c (towards a neighbouring Si)", "isotope": "191Ir", "quadrupole_coupling_size_MHz": 302, "highest_NQR_line_MHz": 162}, "Ga": {"Vzz_1e21_V_per_m2": -1.88, "asymmetry": 0.0, "isotope": "69Ga", "quadrupole_coupling_size_MHz": 7.77, "highest_NQR_line_MHz": 3.88}, "Si1": {"Vzz_1e21_V_per_m2": -1.8, "asymmetry": 0.0}, "Si2": {"Vzz_1e21_V_per_m2": -2.21, "asymmetry": 0.04}}}, "ground_state": {"method": "r²SCAN", "program": "dft", "energy_above_hull_meV_per_atom": 35, "magnetic_order": "none"}, "notes_on_the_results": {"notes": ["By Löwdin's projections in the DFT code, Ir1's d orbitals hold 8.14 electrons, and dxy + dx²−y² − (dxz + dyz)/2 − dz² is −0.27, with z along the axis of Vzz; Ir2's d orbitals hold 8.14 electrons, and dxy + dx²−y² − (dxz + dyz)/2 − dz² is −0.26, with z along the axis of Vzz; Ir3's d orbitals hold 8.22 electrons, and dxy + dx²−y² − (dxz + dyz)/2 − dz² is +0.10, with z along the axis of Vzz. These counts move charge from anions to cations, so they compare only between sites with like neighbours, and to about 0.03 electron. A positive imbalance makes Vzz more positive, but uneven p orbitals, which aren't counted, often outweigh it.", "The gradient at Ir1, Ir2 and Ir3 is less sure than the known error says.", "At Ca, Ga, Si1 and Si2, a coarser mesh of k-points may change the gradient by up to a quarter, or by 0.04 × 10²¹ V/m² where it is small."]}, "run_times": {"this_property": ["r²SCAN single point with electric field gradients (10 atoms, 2,352 k-points): 2.4 min on 4 vCPUs (Intel Xeon).", "r²SCAN single point with electric field gradients on a coarser k-mesh as a check (10 atoms, 1,152 k-points): 32 s on 4 vCPUs (Intel Xeon).", "r²SCAN single point (10 atoms, 576 k-points): 37 s on 4 vCPUs (AMD EPYC).", "Together these used 14 vCPU-minutes."]}}